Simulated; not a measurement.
{"formula": "CoPdO2", "space_group": "R-3m", "property": "a first look at the mean thermal expansion and, from orthorhombic up, each axis's", "method": {"name": "quasi-harmonic phonons in a learned potential, starting from the crystal as relaxed in r²SCAN+U (U = 2.3 eV on Co)", "program": "the learned potential PET-MAD", "settings": {"potential": "PET-MAD"}, "run_in": "PET-MAD", "by_quantity": ["bulk modulus: PET-MAD, Reuss's bound at 300 K, on a structure that the potential relaxed and DFT didn't", "Grüneisen parameter: PET-MAD, quasi-harmonic to first order, on a structure that the potential relaxed and DFT didn't, at 300 K", "heat capacity: PET-MAD, quasi-harmonic to first order, at constant pressure, on a structure that the potential relaxed and DFT didn't, at 300 K", "linear thermal expansion: PET-MAD, quasi-harmonic to first order, on a structure that the potential relaxed and DFT didn't, at 300 K; a mean over directions", "mean linear thermal expansion: PET-MAD, quasi-harmonic to first order, on a structure that the potential relaxed and DFT didn't; a mean over directions"], "in_general": "The potential, not DFT, relaxes the crystal, whose phonons are calculated with it pulled and pushed. Grüneisen's relation gives the expansion, at the volume of 0 K. A potential's phonons can change erratically with strain. Which axis expands most is often wrong. The potential gives the forces and stresses. Our own scripts relax the crystal and take its compliance and force constants by finite differences, phonopy interpolates those, and the scripts sum over the modes.", "caveats": ["This first-order formula was chosen here over the full quasi-harmonic one because it matched measured expansions better, and this crystal may have been among those compared."]}, "caution": "Some of these results are doubtful; see the notes after them.", "values": {"mean_linear_thermal_expansion_at_300_K_by_a_learned_potential_in_10⁻⁶/K": 5.1, "mean_linear_thermal_expansion_from_300_to_1000_K_by_a_learned_potential_in_10⁻⁶/K": 6.6, "mean_Grüneisen_parameter_at_300_K_by_a_learned_potential": 1.17, "thermal_pressure_coefficient_at_300_K_by_a_learned_potential_in_MPa/K": 3.34, "Reuss_bulk_modulus_at_300_K_by_a_learned_potential_in_GPa": "214.3 (and 222.0 at 0 K without vibrations)", "heat_capacity_at_constant_pressure_at_300_K_by_a_learned_potential_in_J/(K·mol_of_atoms)": 17.9, "thermal_expansion_along_a_at_300_K_by_a_learned_potential_in_10⁻⁶/K": 5.5, "thermal_expansion_along_b_at_300_K_by_a_learned_potential_in_10⁻⁶/K": 5.5, "thermal_expansion_along_c_at_300_K_by_a_learned_potential_in_10⁻⁶/K": 4.4}, "structure": {"cell": {"a": 2.829, "c": 17.764}, "sites": [["Co", "3a", 0, 0, 0], ["Pd", "3b", 0, 0, 0.5], ["O", "6c", 0, 0, 0.3877]], "relaxed_in": "r²SCAN+U (U = 2.3 eV on Co)", "starting_structure": "a calculated one from the Materials Project"}, "notes_on_the_results": {"notes": ["Thermal expansion, quasi-harmonic to first order, in the learned potential PET-MAD, which learned r²SCAN. The potential itself relaxed the crystal, to 10.24 Å³ per atom, and every value here is for that structure, which DFT didn't relax. The phonons are on a dense mesh, with the crystal pulled and pushed a little. The axes are those of its cell in R-3m, with a = 2.83 and c = 17.71 Å. The values along them are very unsure: the length of our pulls alone can part two equivalent directions by 10 × 10⁻⁶/K, as it did when hcp Zr was treated as orthorhombic. It leaves out electrons, spins, defects, melting and other changes of phase, and any anharmonicity beyond the modes' shift with strain.", "At 300 K the mean linear coefficient is 5.1 × 10⁻⁶/K: 5.5 across c and 4.4 along c. The mean coefficient is 1.8 at 100 K, 3.8 at 200 K, 5.9 at 400 K, 6.4 at 500 K, 6.8 at 700 K, 7.1 at 1000 K and 7.2 at 1300 K, and averages 6.6 from 300 to 1000 K. The modes and the stiffness are kept as at 0 K, so a real crystal's coefficient usually rises further when hot.", "At 300 K the coefficient is the mean Grüneisen parameter, 1.17, times the heat capacity, 2.86 J/(K cm³), over three times the bulk modulus, 216.2 GPa by Reuss's bound, all at the volume that zero-point motion gives at 0 K. The first two multiply to the thermal pressure coefficient, by which the pressure rises at fixed volume: 3.34 MPa/K.", "The lower half of the modes, at 226 cm⁻¹ on average and with 49% of their kinetic energy on Pd, have a Grüneisen parameter of 1.08, and add 3.0 × 10⁻⁶/K to the mean coefficient. For the upper half (597 cm⁻¹, 89% on O) those are 1.32 and 2.2.", "If the cell were held, the thermal pressure would grow by 3.15 across c and 4.12 along c, in MPa/K. The compliances that turn that into strain, at the volume of 0 K, are S₁₁ + S₁₂ = 2.27, S₁₃ = −0.40 and S₃₃ = 1.69 per TPa.", "Zero-point motion changes the static crystal's volume by +0.67%, and warming to 300 K by a further +0.24%. That takes the bulk modulus from the static crystal's 222.0 GPa to 214.3. The heat capacity at 300 K is 17.8 J/(K·mol of atoms) at constant volume, and 17.9 at constant pressure."], "on_the_method": {"caveats": ["The phonons are on a dense mesh, with the crystal pulled and pushed a little. The axes are those of its cell in R-3m, with a = 2.83 and c = 17.71 Å. The values along them are very unsure: the length of our pulls alone can part two equivalent directions by 10 × 10⁻⁶/K, as it did when hcp Zr was treated as orthorhombic. It leaves out electrons, spins, defects, melting and other changes of phase, and any anharmonicity beyond the modes' shift with strain."]}}, "run_times": {"this_calculation": ["The learned potential PET-MAD, relaxation (4 atoms): 12 s on 4 vCPUs (AMD EPYC).", "The learned potential PET-MAD, relaxation, and quasi-harmonic phonons in supercells (4-atom unit cell): 54 s on 4 vCPUs (AMD EPYC).", "Together these used 4.4 vCPU-minutes."]}}